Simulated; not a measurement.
{"formula": "PdSnTe3", "space_group": "P2_1/m", "property": "plasma frequency and Fermi velocity", "method": {"name": "r²SCAN+rVV10", "program": "The DFT code and BoltzTraP2 26.3.1", "known_error": "In our tests on 28 metals, its plasma frequencies missed the measured ones by 13% in the median and were mostly too high, most of all in the magnets Fe and FeSn, at 1.7 and 2.6 times the measured."}, "notes": ["BoltzTraP2 interpolated the bands from 546 irreducible k-points. The sums over the Fermi surface are at 300 K, without spin–orbit coupling. The plasma frequency is Drude's, unscreened. All electrons are taken to have one mean free path λ, which isn't calculated. Correlations that make electrons heavier are left out."], "structure": {"cell": {"a": 6.916, "b": 4.072, "c": 10.466, "beta": 99.26}, "sites": [["Pd", "2e", 0.2475, 0.25, 0.496], ["Sn", "2e", 0.3133, 0.25, 0.8708], ["Te", "2e", 0.5589, 0.25, 0.3657], ["Te", "2e", 0.7506, 0.25, 0.939], ["Te", "2e", 0.95, 0.25, 0.6347]], "relaxed_in": "r²SCAN+rVV10", "starting_structure": "a calculated one from the Alexandria database"}, "values": {"plasma_frequency_eV": 2.65, "rms_fermi_velocity_1e5_m_per_s": 4.66, "resistivity_times_mean_free_path_1e-16_ohm_m2": 35.2, "lowest_plasma_frequency_eV": 2.56, "highest_plasma_frequency_eV": 2.8, "resistivity_times_mean_free_path_along_best_axis_1e-16_ohm_m2": 32.3, "resistivity_times_mean_free_path_along_worst_axis_1e-16_ohm_m2": 38.5}, "ground_state": {"method": "r²SCAN+rVV10", "program": "dft", "energy_above_hull_meV_per_atom": 71, "magnetic_order": "none"}, "notes_on_the_results": {"notes": ["The plasma frequency is 2.80 eV at 10° from a, 2.57 at 10° from the normal to the ab plane and 2.56 along b, with a root mean square of 2.65. On their own k-mesh, these sums have 0.36 states per eV and atom at the Fermi level.", "The resistivity times λ is 32.3 × 10⁻¹⁶ Ω m² normal to the bc plane, 35.2 along c and 38.5 along b, with a harmonic mean of 35.2."]}, "run_times": {"this_property": ["r²SCAN+rVV10 single point with band energies, 5 runs (10 atoms, 150 k-points): from 11 s (bands at 77 k-points) to 47 s (bands at 320 k-points) on 16 vCPUs (Intel Xeon), summing to 2.6 min.", "BoltzTraP2, band interpolation and Boltzmann transport, 3 runs (10 atoms, 6 bands): from 2 s (77 irreducible k-points) to 5 s (546 irreducible k-points) on 4 vCPUs (Intel Xeon), summing to 10 s.", "Together these used 42 vCPU-minutes."]}}